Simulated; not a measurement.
{"formula": "SrSeO3", "space_group": "P2_1/m", "property": "point defect", "of": {"defect": "Li on Sr's site"}, "method": {"name": "r²SCAN supercell at one k-point, searched from several starting structures in PBEsol, corrected for its size, and set against HSE06's band edges", "program": "VASP 6.6.1, with our DFT code for the band edges and the permittivity, and pydefect 0.10.1 for the correction", "known_error": "Twenty-four acceptors' levels were 0.26 eV from measured ones on average, and mostly too deep, and localised holes were up to 0.8 eV too deep; formation energies were 0.5 eV off for Schottky and Frenkel pairs, nearly all in halides, and a like calculation of neutral oxygen vacancies was 0.8 eV off."}, "notes": ["Charges from +1 to −1 were calculated, in a supercell of 60 atoms whose images lie 10.5 Å apart. There, at one mean-value k-point, away from Γ, VASP relaxed ten defect structures with PBEsol, and then, with r²SCAN, the best at each charge that the defect held. A relaxation stops, often at its first step in the second functional, once it is predicted to gain under 4 meV more in the first or 8 meV in the second, and that gain is counted. One that runs out of steps may have up to 50 meV left. The size correction (after Kumagai and Oba) uses a static permittivity of 7.7 to 18.5 by axis.", "The remaining notes are on the crystal's structure and ground state.", "The gap in r²SCAN is typically 20 to 30% too narrow, by our tests."], "caution": "Some of these results are doubtful; see the notes after them.", "structure": {"cell": {"a": 4.469, "b": 5.476, "c": 6.55, "beta": 107.23}, "sites": [["Sr", "2e", 0.1563, 0.25, 0.2997], ["Se", "2e", 0.4326, 0.25, 0.8422], ["O", "2e", 0.8275, 0.25, 0.8899], ["O", "4f", 0.3222, 0.0103, 0.6708]], "relaxed_in": "r²SCAN", "starting_structure": "a measured one from the Crystallography Open Database"}, "values": {"host_band_gap_eV": 5.15, "stable_charges": [0, -1], "further_charges_may_be_stable": true, "transition_levels": [{"charges": "0/-1", "above_valence_band_eV": 1.28, "below_conduction_band_eV": 3.87, "kind": "hole localised at the defect"}], "formation_energy_with_fermi_level_at_valence_band_top_eV": {"0": 1.76, "-1": 3.04}, "formation_energy_with_fermi_level_in_mid_gap_eV": 0.46, "growth_for_these_energies": {"favours_the_defect": "most", "chemical_potentials_from_elements_at_0_K_eV": {"Li": -3.34, "Sr": -6.76}, "in_equilibrium_with": ["O₂ gas at 1000 K and 1 bar", "solid Li₂SeO₃ (structure by analogy)", "solid SrSe₂O₅ from the Materials Project"]}, "unpaired_electrons": {"0": 1, "-1": 0}}, "ground_state": {"method": "r²SCAN", "program": "our DFT code", "energy_above_hull_meV_per_atom": 0, "magnetic_order": "none"}, "notes_on_the_results": {"notes": ["Aligned by the mean electrostatic potential, HSE06's valence-band top lies 0.60 eV below r²SCAN's, and its conduction-band bottom 0.34 eV above r²SCAN's, whose gap is 4.21 eV with the supercell's settings. Unless it is said below, a deep level stays put while those edges move, so its depth changes by that edge's shift.", "At the level (0/−1) the hole is localised on and around one Se (one with 3 O neighbours). Its energy is taken from the orbital that it empties, in the distorted cell with that orbital filled, since r²SCAN would spread it out, and moves with the valence-band top from r²SCAN to HSE06. In our tests holes that spread this far over their neighbours came out 0.2 to 0.3 eV too deep in a cell of the usual size. It isn't known whether the defect can turn positive, since no starting structure put a second hole into the first one's distortion.", "At a charge of −1, it has 4 O at 2.01 to 2.35 Å, where Sr had 9 O at 2.62 to 3.02 Å (of which 5 O are now 3.42 to 3.80 Å away), and lies 1.0 Å off the site. At a charge of 0 the defect has the localised hole. 28% of its orbital is on one Se, with 61% in all on three O nearby. The Se's 3 bonds to O, of 1.71 Å, shorten by 0.04 Å. The Se moves 0.25 Å relative to those neighbours. Farther out, one Li at 2.82 Å moves most, by 1.88 Å.", "The following capture's numbers are only for information, and aren't settled, since the carrier is loosely trapped, and in GaN such a one's emission came out 0.8 eV too low. At a charge of 0 the defect can capture an electron from the conduction-band bottom, which frees 3.87 eV. The atoms then rearrange, by 9.9 amu^½ Å in mass-weighted distance, and give 1.19 eV to phonons, so the emission peaks at 2.68 eV. Of that relaxation, 0.34 eV is the correction for the cell's size, mostly for the ions' polarisation beyond it. The motion and its forces are only those within the cell. An atom moves by 1.5 Å or more, so that distance is too long if a like site lies nearer. By the forces that set off that motion, the phonons' mean energy is 61 meV, and so the Huang–Rhys factor is 20. That makes the band 0.63 eV wide at half its height in the cold, and 0.70 eV at 300 K. The two states' parabolas cross 1.5 eV up, which is the classical barrier to capture without light. Any error in HSE06's gap passes into these energies.", "By this method a hole also traps itself in the perfect crystal, by 0.60 eV, so no more than the rest of its depth binds it to the defect.", "With the Fermi level at the valence-band top, the formation energy is 2.88 eV at a charge of +1. By these runs that charge is never stable, and in a larger cell the defect may not keep it.", "O₂ is taken as no richer than at 1000 K and 1 bar, and all else is at 0 K. With the Fermi level less than 2.11 eV below the conduction-band bottom its energy is below zero, so it would form until it had pushed the Fermi level back.", "Only the nearest neighbours are listed, so longer bonds may be left out. HSE06 often makes so wide a gap too narrow, by a few tenths of an eV or, in the widest, by over 2 eV, so levels may lie further from one edge or both than is given, and one just inside the true gap may be missed. The edges' error also passes into the formation energies of charged states, and of those with a shallow or localised carrier."]}, "run_times": {"this_property": ["Our DFT code, r²SCAN single point (10 atoms, 60 k-points): 7 s on 4 vCPUs (AMD EPYC).", "Our DFT code, HSE06 single point with band energies (10 atoms, 36 k-points, bands at 2 k-points): 23 s on 16 vCPUs (AMD EPYC).", "Our DFT code, r²SCAN single point with band energies (10 atoms, 144 k-points, bands at 4 k-points): 6 s on 4 vCPUs (AMD EPYC).", "Our DFT code, r²SCAN DFPT Γ-point phonons, permittivity and Born charges with their ground state (10 atoms, 60 k-points, further k-points of its own for the field's response): 18 s on 16 vCPUs (AMD EPYC).", "pydefect, finite-size charge corrections, 22 runs: 2 to 3 s each on 4 vCPUs (Intel Xeon), summing to 45 s.", "Its runs, timed or not, include those on the perfect crystal, and any on an element, but not those behind its hull of competing phases."]}}